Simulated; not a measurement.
{"formula": "Yb2FeS4", "space_group": "Fd-3m", "property": "relaxed structure and formation energy", "method": {"name": "r²SCAN", "program": "our DFT code", "known_error": "On magnetic metals in our tests, it missed measured formation enthalpies by 0.08 eV per atom and volumes by 2% on average."}, "notes": ["A learned potential took the relaxation's first steps, and DFT finished it. No distortion of lower symmetry was looked for, except any that an order of spins or orbitals brings, so the crystal may be unstable against one.", "The values with spin–orbit coupling rest on a further run, with no atom moved and the spins started along c. All the others leave it out. In our tests on six compounds, our DFT code and VASP differed by 0.01 eV per atom on average in the coupling's effect on the formation energy.", "The hull is built from a list of measured and predicted phases of these elements, in the same method. Most of those were relaxed by a learned potential and then loosely by DFT, which in a few left the potential's cell as it was.", "In our tests the cohesive energies of 22 transition metals missed by 0.4 eV per atom on average, and a compound carries its elements' errors in proportion.", "The states at the Fermi level are averaged over about 0.1 eV.", "Our list of phases has no other structure of this formula, so none was compared.", "r²SCAN binds trivalent Yb too weakly, by about 0.6 eV for each Yb atom beyond its usual error, and divalent YbCl₂ by 0.4, in our tests against measurement. It also puts Yb's filled 4f levels too high, which narrows the gap of a compound of divalent Yb or closes it.", "r²SCAN can give a metal moments that are too large, or that the real one lacks, and can choose the wrong order."], "caution": "Some of these results are doubtful; see the notes after them.", "structure": {"origin_choice": 2, "cell": {"a": 10.84}, "sites": [["Yb", "16c", 0, 0, 0], ["Fe", "8b", 0.375, 0.375, 0.375], ["S", "32e", 0.2515, 0.2515, 0.2515]], "relaxed_in": "r²SCAN", "before_relaxation": {"source": "a measured one from the Crystallography Open Database", "space_group": "Fd-3m", "origin_choice": 2, "cell": {"a": 10.838}, "sites": [["Yb", "16c", 0, 0, 0], ["Fe", "8b", 0.375, 0.375, 0.375], ["S", "32e", 0.248, 0.248, 0.248]]}}, "values": {"formation_energy_eV_per_atom": -1.626, "energy_above_hull_meV_per_atom": 46, "cohesive_energy_eV_per_atom": 4.56, "band_gap_eV": 0.0, "states_at_fermi_level_per_eV_per_atom": 1.01, "unenhanced_sommerfeld_coefficient_mJ_per_K2_per_mol_of_atoms": 2.37, "density_g_per_cm3": 5.53, "volume_Å3_per_atom": 22.74, "magnetic_order": "ferromagnetic", "kind_of_order_is_decided_in_this_method": true, "net_moment_μB_per_formula_unit": 6.0, "formation_energy_with_spin_orbit_eV_per_atom": -1.642, "band_gap_with_spin_orbit_eV": 0.0, "states_at_fermi_level_with_spin_orbit_per_eV_per_atom": 1.45, "dimensions_of_bonding": 3, "is_polar": false, "nearest_neighbours_Å": {"Fe–S": 2.32, "Yb–S": 2.73}, "neighbours": {"Yb": "6 S at 2.73 Å [YbS₆ octahedron]", "Fe": "4 S at 2.32 Å [FeS₄ tetrahedron]", "S": "1 Fe at 2.32 Å and 3 Yb at 2.73 Å"}, "shortest_distances_of_other_pairs_Å": {"Yb–Yb": 3.83}, "lowest_mixture_of_other_formulas": [{"formula": "Yb8S11", "space_group": "Cmcm", "share_of_atoms": 0.679, "formation_energy_eV_per_atom": -2.197, "structure_is_by_analogy": true}, {"formula": "Fe4S5", "space_group": "P4/n", "share_of_atoms": 0.321, "formation_energy_eV_per_atom": -0.563, "structure_is_from": "Alexandria"}], "energy_above_that_mixture_meV_per_atom": 46}, "measured": ["Measured at an unlisted temperature: a = 10.838 Å (Comptes Rendus Hebdomadaires des Seances de l'Academie des Sciences 258, 2585, 1964; COD 1536478). The relaxed volume is 0.1% larger. In the measured cell, the relaxed fractional coordinates put every atom within 0.07 Å of its measured place.", "Measured: volume 22.73 Å³/atom (diffraction)."], "notes_on_the_results": {"notes": ["Through its 6 S, Yb shares edges with 6 Yb, and corners with 6 Fe. Through its 4 S, Fe shares corners with 12 Yb.", "The formation energy is relative to fcc Yb, ferromagnetic bcc Fe and orthorhombic S₈.", "The relaxed crystal is itself among the listed phases, one from the Materials Project, and the Materials Project or the COD lists a sample in its space group.", "Spin–orbit coupling's change in the states at the Fermi level is so large that it may come from a sharp peak in the density of states, and is then unreliable.", "With an open 4f shell on Yb, the crystal may really have a gap: in our tests r²SCAN left none in NaYbS₂, to which HSE06 gave 2.2 eV."]}, "run_times": {"relaxation_and_ground_state": ["Our DFT code, r²SCAN single point, 11 runs (14 atoms): from 12 s (5×5×5 k-mesh, light settings) to 7.6 min (4×4×4 k-mesh, spin-polarised, light settings) on 4 vCPUs (AMD EPYC), summing to 19 min.", "Our DFT code, r²SCAN single point, 5 runs (14 atoms, spin-polarised): from 38 s (7×7×7 k-mesh) to 5.5 min (4×4×4 k-mesh, light settings) on 16 vCPUs (AMD EPYC), summing to 15 min.", "Our DFT code, r²SCAN relaxation, 2 runs (14 atoms, spin-polarised): 61 s (5×5×5 k-mesh, 5 steps) and 7.0 min (7×7×7 k-mesh, 4 steps) on 16 vCPUs (AMD EPYC).", "Our DFT code, r²SCAN single point with band energies, 2 runs (14 atoms, 7×7×7 k-mesh, spin-polarised): 32 s (bands at 47 k-points) and 34 s (bands at 2 k-points) on 16 vCPUs (AMD EPYC).", "Our DFT code, r²SCAN single point with density of states (14 atoms, 4×4×4 k-mesh, 8×8×8 k-mesh for the density of states, spin-polarised): 22 s on 16 vCPUs (AMD EPYC).", "Our DFT code, r²SCAN+SOC single point with density of states (14 atoms, 4×4×4 k-mesh, 8×8×8 k-mesh for the density of states): 7.2 min on 16 vCPUs (AMD EPYC).", "Together these used 9.7 vCPU-hours."]}}